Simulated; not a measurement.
{"series": "Al(EtCp)(CH3)2* (EtCp is ethylcyclopentadienyl, C7H9), on the clean faces of conductors", "what_changes": "the face", "about": "These values are gathered from the members' own records, and the series may have further members that aren't given here. A pair of members is compared in the methods that have both. The methods disagree on it if two put it in opposite orders, each by more than any stated margin, and it's otherwise too close to tell if one is within that margin. Signs are counted likewise. A percentage is null where the mean size is within the margin. Agreement between methods doesn't show that they're right.", "quantities": [{"quantity": "the energy of Al(EtCp)(CH3)2(g) → Al(EtCp)(CH3)2*, in eV", "methods_and_checks": ["Plane-wave PAW DFT. rev-vdW-DF2 made the structures and vibrations, from starts that learned potentials proposed, and r²SCAN+rVV10, optB88-vdW and RPBE are single points on those structures. optB88-vdW is close kin to rev-vdW-DF2, so their agreement shows little, and RPBE has no dispersion, so it binds large fragments too weakly. A star marks what is adsorbed. Each fragment is alone in its cell on a clean face, where a film that grows is crowded and rough. Energies are electronic, with no zero-point energy unless they say so. Against 9 binding energies of H, O and small molecules on Ru, Rh and Ir, derived from measurements, the mean absolute error was 0.33 eV (29% of the mean size) in rev-vdW-DF2, 0.49 (43%) in r²SCAN+rVV10, 0.33 (29%) in optB88-vdW and 0.29 (25%) in RPBE. In rev-vdW-DF2, all of them were too strong. RPBE's error is mostly that of NH₃ and two alkanes, which it binds too weakly or not at all. In rev-vdW-DF2, 7 differences between them of over 0.2 eV (0.61 on average) were 25% off, and 100% had the right sign. So rev-vdW-DF2 missed our pass mark (0.2 eV and 25%, with differences under 50% off and 85% right in sign). Trends between faces are barely tested. No measured case had a halogen, a precursor or a large ligand, or was on Mo or a compound. In all 26 whole reactions that were checked against tabulated enthalpies (of metal halides, carbonyls and RuO₄), all four methods put the way from the gaseous precursor to the film too far uphill, by a mean 1.6 to 1.9 eV a molecule (47% to 57% of the mean size). Their spread doesn't show this error, and how it's shared among the steps is unknown."], "members": [{"member": "CoAl(110)", "note": "It has a ring that lies on the slab, and holds its Al by only one carbon, so it's well on the way to splitting. In DFT 3 of its 5 starts didn't stay whole, and the lowest of those became Al(EtCp)(CH3)* + CH3*, so this minimum may be a high and short-lived one, whose energy is no guide to how strongly the face binds it.", "rev-vdW-DF2": -2.97, "r²SCAN+rVV10": -3.51, "optB88-vdW": -2.69, "RPBE": -0.59}, {"member": "IrAl(110)", "note": "It has a ring that lies on the slab, and holds its Al by only one carbon, so it's well on the way to splitting.", "rev-vdW-DF2": -3.16, "r²SCAN+rVV10": -3.75, "optB88-vdW": -2.86, "RPBE": -1.0}, {"member": "NiAl(100)", "note": "It has a ring that lies on the slab, and holds its Al by only one carbon, so it's well on the way to splitting.", "rev-vdW-DF2": -2.85, "r²SCAN+rVV10": -2.98, "optB88-vdW": -2.95, "RPBE": -1.01}, {"member": "NiAl(110)", "note": "It has a ring that lies on the slab, and holds its Al by only one carbon, so it's well on the way to splitting.", "rev-vdW-DF2": -1.24, "r²SCAN+rVV10": -1.6, "optB88-vdW": -1.11, "RPBE": 0.82}, {"member": "Ni₂Al₃(10-11)", "note": "It has a ring that lies on the slab, and holds its Al by only one carbon, so it's well on the way to splitting.", "rev-vdW-DF2": -2.0, "r²SCAN+rVV10": -2.11, "optB88-vdW": -2.05, "RPBE": -0.52}, {"member": "RuAl(100)", "note": "It has a ring that lies on the slab, and holds its Al by only one carbon, so it's well on the way to splitting.", "rev-vdW-DF2": -1.78, "r²SCAN+rVV10": -1.74, "optB88-vdW": -1.83, "RPBE": -0.22}, {"member": "RuAl(110)", "note": "It has a ring that lies on the slab, and holds its Al by only one carbon, so it's well on the way to splitting.", "rev-vdW-DF2": -3.14, "r²SCAN+rVV10": -3.5, "optB88-vdW": -2.91, "RPBE": -0.68}], "agreement": {"margin": 0.05, "all methods but RPBE": {"on_each_member's_sign": {"agree": 7, "disagree": 0}, "on_each_pair's_order": {"agree": 16, "disagree": 2, "too_close_to_tell": 3}}, "all methods": {"on_each_member's_sign": {"agree": 6, "disagree": 1}, "on_each_pair's_order": {"agree": 16, "disagree": 3, "too_close_to_tell": 2}}, "r²SCAN+rVV10 against rev-vdW-DF2": {"on_each_member's_sign": {"agree": 7, "disagree": 0}, "on_each_pair's_order": {"agree": 19, "disagree": 0, "too_close_to_tell": 2}, "mean_difference": -0.293, "mean_absolute_difference_as_percent_of_the_mean_size": 12.4, "mean_absolute_difference_in_changes_between_members_as_percent_of_their_mean_size": 31.5}, "optB88-vdW against rev-vdW-DF2": {"on_each_member's_sign": {"agree": 7, "disagree": 0}, "on_each_pair's_order": {"agree": 17, "disagree": 2, "too_close_to_tell": 2}, "mean_difference": 0.106, "mean_absolute_difference_as_percent_of_the_mean_size": 6.7, "mean_absolute_difference_in_changes_between_members_as_percent_of_their_mean_size": 22.6}, "RPBE against rev-vdW-DF2": {"on_each_member's_sign": {"agree": 6, "disagree": 1}, "on_each_pair's_order": {"agree": 17, "disagree": 2, "too_close_to_tell": 2}, "mean_difference": 1.99, "mean_absolute_difference_as_percent_of_the_mean_size": 81.3, "mean_absolute_difference_in_changes_between_members_as_percent_of_their_mean_size": 51.9}}}]}